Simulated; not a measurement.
{"material": "amorphous Ta₈₃La₁₇ oxide", "family": "optical oxide films and glasses", "design": {"base": "Ta", "second": "La", "second_percent": 17, "third": null, "third_percent": 0, "fourth": null, "fourth_percent": 0}, "nominal_atomic_percent": {"La": 5.11, "O": 69.97, "Ta": 24.92}, "method": "One cell of this glass, which learned potentials quenched from the melt and DFT then relaxed. One cell's values scatter about the glass's. Springs kept the hot anions from pairing. So fast a quench leaves more disorder than a real glass has, and the composition may really crystallise or unmix. VASP then calculated the cells in r²SCAN+rVV10 at one k-point, without spin. A cell counts as relaxed if no force is over 0.15 eV/Å. A learned potential proposes how the ions follow a strain or a field, and directions in which it slides are pinned. That can leave one cell's modulus a fifth too high. The moduli are Voigt's averages, an upper bound. Neighbours are counted within 1.32 times the cation's usual distance to its three nearest anions, and their means are over the cations. The mean bond length averages each kind of bond's median. The formation energy is from the elements' crystals and molecules, whose runs had their own cutoff and k-meshes, with no correction. The electrons' responses are plain r²SCAN's. The spectrum is of independent electrons on a finer mesh, with the empty bands raised by HSE06's shift. Tauc's line is fitted where α is 30,000 to 200,000 per cm, and no gap is given where it ends well below the cells' lowest transitions. The index is at 633 nm, from ε∞ in a finite field, with that spectrum's dispersion.", "check_against_measurements": {"summary": "Against measurements on dense films and bulk glasses of oxides and oxynitrides, this method's mean error, and its root-mean-square error in a change, were: density 1% low and 5% (45 cases); Young's modulus 18% low and 21% (29 cases); index 1% high and 3% (34 cases); dielectric constant κ 3% low and 37% (76 cases); Tauc gap 13% low and 23% (31 cases, and 1 with no value). Over amorphous materials of all sorts, they were 1% high and 2% for 50 bond lengths, and 1% high and 13% for 53 coordination numbers. No formation energy or thermal conductivity was compared.", "properties": {"density": {"bar": "met", "least_change_taken_as_resolved": "12%"}, "Young's modulus": {"bar": "missed, with an error in a change of 21% (23% among films), against a bar of 11% and 64% for predicting no change", "least_change_taken_as_resolved": "26%"}, "refractive index": {"bar": "missed, with an error in a change of 4.1% among films, against a bar of 3.5% and 19% for predicting no change", "least_change_taken_as_resolved": "7%"}, "dielectric constant κ": {"bar": "missed, with an error in a change of 37% (45% among films), against a bar of 15% and 90% for predicting no change", "least_change_taken_as_resolved": "57%"}, "Tauc gap": {"bar": "missed, with an error in a change of 23%, against a bar of 9% and 39% for predicting no change", "least_change_taken_as_resolved": "26%"}, "mean bond length": {"bar": "missed, with an error in a change of 2.7% among films, against a bar of 2% and 22% for predicting no change", "least_change_taken_as_resolved": "4%"}, "mean coordination number": {"bar": "missed, with an error in a change of 13% (15% among films), against a bar of 10% and 69% for predicting no change", "least_change_taken_as_resolved": "17%"}}}, "atoms_in_the_cell": {"La": 5, "O": 70, "Ta": 25}, "density_g_per_cm3": 7.744, "youngs_modulus_gpa": 75.962, "mean_coordination": 6.033, "mean_bond_length_angstrom": 2.085, "formation_energy_ev_per_atom": -3.173, "static_dielectric_constant": 21.905, "refractive_index": 2.125, "tauc_gap_ev": 4.768, "bulk_modulus_gpa": 68.219, "shear_modulus_gpa": 28.896, "electronic_dielectric_constant": 4.338, "hse06_gap_between_levels_at_gamma_ev": 4.958, "failures": [], "structure_from_the_learned_potential": {"cubic_cell_side_angstrom": 11.179, "positions_angstrom": {"La": [[9.523, 4.188, 3.748], [9.044, 0.639, 1.905], [10.663, 8.228, 3.956], [6.443, 9.513, 10.326], [10.25, 9.106, 8.114]], "O": [[8.311, 1.538, 10.982], [7.85, 2.512, 3.114], [7.371, 5.354, 4.541], [0.577, 2.654, 10.316], [6.24, 4.423, 7.061], [7.934, 6.464, 8.041], [7.808, 5.901, 10.894], [9.453, 2.032, 5.75], [4.289, 10.431, 9.06], [3.967, 9.446, 4.389], [10.948, 9.964, 10.229], [0.393, 7.847, 6.265], [1.82, 0.489, 4.982], [10.876, 10.916, 6.719], [4.451, 7.424, 2.719], [4.288, 4.974, 0.89], [10.565, 5.454, 10.814], [10.188, 3.055, 1.742], [4.316, 0.993, 6.666], [0.37, 7.854, 0.432], [2.36, 0.066, 10.697], [6.284, 2.404, 5.509], [5.528, 7.51, 0.25], [10.302, 11.165, 4.001], [2.104, 2.203, 2.139], [5.762, 0.696, 10.589], [4.427, 5.931, 4.62], [10.583, 6.523, 8.224], [0.359, 2.891, 4.217], [0.209, 0.751, 1.029], [3.86, 4.444, 7.448], [1.512, 5.348, 5.774], [4.702, 0.529, 4.02], [1.709, 4.326, 0.796], [9.672, 6.379, 4.886], [8.809, 4.087, 9.005], [6.445, 5.717, 2.134], [1.273, 4.77, 8.404], [1.521, 8.16, 8.581], [6.69, 8.301, 3.693], [7.641, 9.736, 8.288], [5.037, 9.708, 1.647], [2.504, 6.756, 1.483], [1.734, 7.58, 4.037], [3.795, 2.308, 0.087], [6.402, 3.686, 10.932], [11.147, 5.817, 2.56], [10.667, 9.744, 1.789], [2.362, 9.451, 1.512], [3.293, 6.904, 7.458], [9.069, 4.485, 6.421], [8.188, 9.879, 0.636], [6.163, 10.037, 5.671], [6.925, 0.102, 3.161], [10.48, 2.196, 8.21], [2.557, 4.517, 3.308], [7.553, 1.852, 8.195], [3.618, 3.028, 5.358], [5.338, 5.75, 9.437], [2.599, 1.87, 8.676], [8.529, 8.259, 6.179], [2.984, 9.766, 6.883], [9.142, 7.9, 10.047], [6.281, 6.972, 6.119], [1.156, 2.608, 6.559], [5.34, 8.17, 8.121], [5.085, 2.298, 8.741], [5.012, 2.918, 2.688], [9.141, 7.528, 2.055], [3.416, 8.431, 10.357]], "Ta": [[9.579, 8.56, 0.65], [6.814, 8.847, 6.864], [2.937, 6.408, 3.44], [0.658, 6.033, 0.904], [4.911, 2.897, 6.892], [5.996, 5.603, 0.173], [6.206, 1.891, 3.739], [9.133, 5.879, 9.526], [1.067, 2.95, 8.502], [1.873, 3.657, 5.076], [3.753, 8.278, 1.023], [5.569, 9.883, 3.479], [0.955, 10.277, 0.434], [3.842, 0.97, 9.813], [5.101, 5.895, 7.635], [6.055, 6.505, 3.765], [6.898, 2.14, 10.035], [1.151, 6.596, 7.374], [8.249, 6.198, 6.118], [0.619, 2.63, 1.002], [8.945, 2.843, 7.44], [3.528, 3.388, 1.575], [3.372, 8.714, 8.395], [3.467, 11.016, 5.485], [11.051, 0.935, 5.355]]}}, "structure_relaxed_by_dft": {"cubic_cell_side_angstrom": 11.077, "positions_angstrom": {"La": [[9.424, 4.201, 3.631], [8.978, 0.614, 1.873], [10.491, 8.312, 3.961], [6.348, 9.473, 10.275], [10.151, 9.049, 8.043]], "O": [[8.317, 1.501, 10.854], [7.806, 2.501, 3.052], [7.316, 5.275, 4.532], [0.653, 2.553, 10.186], [6.23, 4.376, 7.001], [7.726, 6.432, 7.984], [7.746, 5.859, 10.836], [9.325, 2.034, 5.624], [4.313, 10.304, 9.006], [3.981, 9.337, 4.492], [10.751, 9.875, 10.161], [0.371, 7.838, 6.191], [1.791, 0.512, 4.913], [10.801, 10.912, 6.732], [4.336, 7.324, 2.82], [4.163, 4.962, 0.774], [10.459, 5.378, 10.649], [10.08, 3.027, 1.657], [4.391, 0.921, 6.682], [0.436, 7.798, 0.363], [2.329, 0.024, 10.486], [6.285, 2.393, 5.469], [5.454, 7.458, 0.309], [10.16, 10.978, 4.01], [2.107, 2.171, 2.143], [5.771, 0.764, 10.44], [4.325, 5.893, 4.736], [10.388, 6.374, 8.021], [0.349, 2.839, 4.096], [0.245, 0.699, 1.039], [3.836, 4.425, 7.318], [1.631, 5.403, 5.507], [4.657, 0.532, 3.99], [1.691, 4.277, 0.738], [9.616, 6.331, 4.808], [8.373, 3.927, 9.018], [6.311, 5.612, 2.172], [1.297, 4.752, 8.265], [1.442, 8.03, 8.532], [6.659, 8.196, 3.637], [7.607, 9.656, 8.264], [4.972, 9.608, 1.677], [2.442, 6.676, 1.581], [1.67, 7.743, 3.984], [3.72, 2.248, 0.077], [6.348, 3.638, 10.979], [0.063, 5.711, 2.569], [10.573, 9.616, 1.787], [2.354, 9.397, 1.56], [3.247, 6.867, 7.39], [9.039, 4.479, 6.445], [8.104, 9.746, 0.664], [6.232, 10.0, 5.601], [6.89, 0.098, 3.123], [10.326, 2.289, 8.15], [2.599, 4.444, 3.23], [7.472, 1.665, 8.046], [3.574, 2.877, 5.293], [5.295, 5.688, 9.366], [2.649, 1.889, 8.48], [8.513, 8.211, 6.143], [2.854, 9.748, 6.9], [9.085, 7.76, 9.911], [6.246, 6.945, 6.014], [1.075, 2.623, 6.438], [5.276, 8.101, 8.026], [5.098, 2.392, 8.708], [4.991, 2.928, 2.658], [9.119, 7.353, 1.986], [3.305, 8.318, 10.304]], "Ta": [[9.514, 8.451, 0.61], [6.791, 8.794, 6.827], [2.773, 6.376, 3.606], [0.665, 5.961, 0.877], [4.887, 2.867, 6.837], [5.928, 5.538, 0.22], [6.172, 1.878, 3.699], [8.983, 5.773, 9.408], [1.076, 2.929, 8.379], [1.883, 3.598, 4.934], [3.698, 8.155, 1.083], [5.543, 9.793, 3.493], [0.99, 10.141, 0.389], [3.882, 1.004, 9.685], [5.098, 5.865, 7.559], [5.942, 6.438, 3.808], [6.979, 2.241, 9.897], [1.129, 6.556, 7.271], [8.214, 6.154, 6.059], [0.634, 2.569, 0.978], [8.777, 2.783, 7.314], [3.507, 3.38, 1.561], [3.322, 8.643, 8.36], [3.434, 10.94, 5.477], [10.943, 0.948, 5.296]]}}, "run_times": ["melt and quench on the learned potential PET-MAD-S 1.6 (with VASP's single points, to correct its pressure), 6 runs (100 atoms): 5,688 to 10,580 s each on 4 vCPUs (AMD EPYC, Intel Xeon).", "r²SCAN+rVV10 relaxation in VASP, 6 runs (100 atoms): 851 to 6,715 s each on 16 vCPUs (AMD EPYC, Intel Xeon).", "r²SCAN response to a field in VASP, 4 runs (100 atoms): 1,628 to 3,696 s each on 16 vCPUs (Intel Xeon).", "r²SCAN+rVV10 force constants in VASP, 4 runs (100 atoms): 1,047 to 1,734 s each on 16 vCPUs (AMD EPYC).", "r²SCAN+rVV10 elastic constants in VASP, 6 runs (100 atoms): 1,188 to 1,906 s each on 16 vCPUs (AMD EPYC, Intel Xeon).", "HSE06 levels in VASP, 4 runs (100 atoms): 294 to 343 s each on 16 vCPUs (AMD EPYC, Intel Xeon).", "r²SCAN optical spectrum in VASP, 4 runs (100 atoms): 743 to 1,224 s each on 16 vCPUs (AMD EPYC, Intel Xeon).", "r²SCAN response to a field in VASP (again, by damped steps, as the Born charges had missed their sum rule) (100 atoms): 4,869 s on 16 vCPUs (AMD EPYC)."]}